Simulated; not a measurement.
{"formula": "Sc2MnRu3", "space_group": "P6_3/mmc", "property": "plasma frequency and Fermi velocity", "method": {"name": "r²SCAN", "program": "The DFT code and BoltzTraP2 26.3.1", "known_error": "In our tests on 28 metals, its plasma frequencies missed the measured ones by 13% in the median and were mostly too high, most of all in the magnets Fe and FeSn, at 1.7 and 2.6 times the measured."}, "notes": ["BoltzTraP2 interpolated the bands from 1664 irreducible k-points. The sums over the Fermi surface are at 300 K, without spin–orbit coupling, averaged over magnetic domains. The plasma frequency is Drude's, unscreened. All electrons are taken to have one mean free path λ, which isn't calculated. Correlations that make electrons heavier are left out.", "These are the figures of the magnetic order that is given, and can change much with that order.", "The remaining notes are on the crystal's structure and ground state.", "r²SCAN can give a metal moments that are too large, or that the real one lacks, and can choose the wrong order."], "caution": "The crystal's structure or ground state is in some doubt; see the notes after the results.", "values": {"plasma_frequency_eV": 2.75, "rms_fermi_velocity_1e5_m_per_s": 2.25, "resistivity_times_mean_free_path_1e-16_ohm_m2": 15.9, "lowest_plasma_frequency_eV": 2.59, "highest_plasma_frequency_eV": 2.83, "resistivity_times_mean_free_path_along_best_axis_1e-16_ohm_m2": 15.6, "resistivity_times_mean_free_path_along_worst_axis_1e-16_ohm_m2": 16.4}, "structure": {"cell": {"a": 5.209, "c": 8.196}, "sites": [["Sc", "4f", "1/3", "2/3", 0.068], ["Mn", "2a", 0, 0, 0], ["Ru", "6h", 0.8281, 0.6562, 0.25]], "relaxed_in": "r²SCAN", "starting_structure": "a calculated one from the Alexandria database"}, "ground_state": {"method": "r²SCAN", "program": "dft", "energy_above_hull_meV_per_atom": 19, "magnetic_order": "antiferromagnetic"}, "notes_on_the_results": {"notes": ["The plasma frequency is 2.83 eV in the ab plane and 2.59 along c, with a root mean square of 2.75. On their own k-mesh, these sums have 0.92 states per eV and atom at the Fermi level.", "The resistivity times λ is 15.6 × 10⁻¹⁶ Ω m² in the ab plane and 16.4 along c, with a harmonic mean of 15.9.", "The remaining notes are on the crystal's structure and ground state.", "A non-collinear magnetic order, of which none was calculated, is likely to be lower.", "In its magnetic order, a distortion shifts atoms by up to 0.02 Å, which is averaged out in the structure that is given."]}, "run_times": {"this_property": ["r²SCAN single point with band energies, 21 runs (24 atoms, 224 k-points, spin-polarised): from 74 s (bands at 48 k-points) to 2.9 min (bands at 238 k-points) on 16 vCPUs (AMD EPYC), summing to 48 min.", "BoltzTraP2, band interpolation and Boltzmann transport, 5 runs (24 atoms, 42 bands): from 5 s (252 irreducible k-points) to 27 s (1,664 irreducible k-points) on 4 vCPUs (AMD EPYC), summing to 54 s.", "Together these used 13 vCPU-hours."]}}